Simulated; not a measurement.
{"formula": "Ca2MnCu3Ge4", "space_group": "P-4m2", "property": "orbital make-up of the electronic states", "method": {"name": "r²SCAN, with Löwdin's projections of the states", "program": "our DFT code", "known_error": "In our tests on 61 crystals, our DFT code and VASP agreed within 0.05 eV on a centre and 1 point on a share nine times in ten, but another choice of orbitals often changes a share by 10 to 60% of itself, and typically moves a centre by 0.1 eV, or by 0.3 for an early metal's d and 0.7 for a metal's p."}, "notes": ["Our DFT code projects the states on free atoms' orbitals, made orthogonal by Löwdin's method, and our own script averages over energy, so counts and shares are approximate.", "A shell's centre is the mean energy of the middle 80% of its filled states, over all its element's atoms, and its marks are the means around their 10% and 90% points. Its count includes its share of the bonds, so a formally empty shell has one too.", "Energies are from the Fermi level, and states are counted down to −12 eV, or −17 for Ge 4s and Ge 4p. A shell may have gaps between its marks, so its centre is a mean and needn't be a level. Weight in a distant band can pull a mark far out, and the centre too.", "Densities of states are of both spins, and are converged to about 5%, except beside narrow peaks and in dips. Those at the Fermi level are averaged over about 0.1 eV, so beside a steep edge they take in its tail.", "The rest of the states lies in shells that aren't named, such as most elements' outer s, or in no orbital, as between the atoms. Most metals' empty p shells aren't projected on, so their neighbours' counts and shares take in part of that weight.", "The empty d shell of Ca is projected on for the shares, and not for the counts.", "The d shell of Ca is wide enough to take in part of the neighbours' states, so its weight at the Fermi level can be too high.", "The remaining notes are on the crystal's structure and ground state.", "r²SCAN can give a metal moments that are too large, or that the real one lacks, and can choose the wrong order."], "caution": "The crystal's structure or ground state is in some doubt; see the notes after the results.", "structure": {"cell": {"a": 4.099, "c": 10.491}, "sites": [["Ca", "2g", 0, 0.5, 0.2517], ["Mn", "1a", 0, 0, 0], ["Cu", "1b", 0.5, 0.5, 0], ["Cu", "2g", 0, 0.5, 0.6337], ["Ge", "1c", 0.5, 0.5, 0.5], ["Ge", "1d", 0, 0, 0.5], ["Ge", "2g", 0, 0.5, 0.8637]], "relaxed_in": "r²SCAN", "starting_structure": "a calculated one from the Alexandria database"}, "values": {"filled_shells": {"Mn 3d": {"electrons_per_atom": 5.6, "centre_eV": -2.86, "lower_mark_eV": -4.2, "upper_mark_eV": -0.9}, "Cu 3d": {"electrons_per_atom": 9.7, "centre_eV": -3.38, "lower_mark_eV": -4.3, "upper_mark_eV": -2.2}, "Ge 4s": {"electrons_per_atom": 1.6, "centre_eV": -8.56, "lower_mark_eV": -10.8, "upper_mark_eV": -2.9}, "Ge 4p": {"electrons_per_atom": 3.5, "centre_eV": -2.9, "lower_mark_eV": -6.1, "upper_mark_eV": -0.6}}, "states_at_the_fermi_level_per_eV_per_atom": 0.33, "mean_states_per_eV_per_atom_in_ranges_from_the_fermi_level": {"−1.5 to 0 eV": 0.5, "−0.3 to 0 eV": 0.43, "0 to 0.3 eV": 0.28, "0 to 1.5 eV": 0.31}, "shares_at_the_fermi_level_percent": {"Ge 4p": 49, "Ca 3d": 13, "Mn 3d": 12, "Cu 3d": 12, "Ge 4s": 5, "the rest": 8}, "states_at_the_fermi_level_per_eV_per_atom_of_its_element": {"Ca 3d": 0.22, "Mn 3d": 0.41, "Cu 3d": 0.13, "Ge 4s": 0.041, "Ge 4p": 0.41}}, "ground_state": {"method": "r²SCAN", "program": "our DFT code", "energy_above_hull_meV_per_atom": 39, "magnetic_order": "ferromagnetic", "kind_of_order_is_decided_in_this_method": false}, "notes_on_the_results": {"notes": ["Within 1.5 eV of the Fermi level the density of states, per eV and atom and averaged over about 0.1 eV, is highest (0.60) at −1.25 eV. Within 1.5 eV of the Fermi level it is lowest (0.24) at +0.55 eV.", "The remaining notes are on the crystal's structure and ground state.", "The magnetic order is undecided, since the lowest states are too close to rank with confidence."]}, "run_times": {"this_property": ["Our DFT code, r²SCAN single point with density of states, 2 runs (10 atoms, 324 k-points, 1,792-point k-mesh for the density of states, spin-polarised): 70 to 80 s each on 16 vCPUs (AMD EPYC).", "Of these, the runs added for the analysis of the shells (methods run: r²SCAN) used 19 vCPU-minutes.", "Of these, the runs added for the analysis of the Fermi level (methods run: r²SCAN) used 21 vCPU-minutes.", "A calculation may also rest on runs that weren't added for it."]}}